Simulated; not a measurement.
{"formula": "KAsClF3", "space_group": "P-1", "property": "band gap under pressure", "method": {"name": "r²SCAN, from cells of slightly less and more volume with the shape and atoms relaxed, at 0 K", "program": "dft", "known_error": "In our tests of r²SCAN on nine mostly stiff crystals without moments, the gap's dE/d ln V was on average 1.0 eV from the measured one and its dE/dP 7 meV per GPa, though a soft crystal's error per GPa can be many times that."}, "notes": ["The remaining notes are on the crystal's structure and ground state.", "The gap of a halide in r²SCAN is typically 25 to 35% too narrow, by our tests."], "caution": "Some of these results are doubtful; see the notes after them.", "values": {"gap_slope_with_pressure_meV_per_GPa": 54.3, "gap_slope_with_log_volume_eV": -0.93, "least_direct_gap_slope_with_log_volume_eV": -1.45, "hydrostatic_bulk_modulus_GPa": 17.2}, "structure": {"cell": {"a": 4.546, "b": 7.243, "c": 8.028, "alpha": 111.26, "beta": 99.49, "gamma": 104.8}, "sites": [["K", "2i", 0.036, 0.3375, 0.1893], ["As", "2i", 0.3335, 0.1578, 0.7118], ["Cl", "2i", 0.4339, 0.7655, 0.5794], ["F", "2i", 0.2665, 0.1187, 0.9125], ["F", "2i", 0.2551, 0.7503, 0.1815], ["F", "2i", 0.35, 0.4262, 0.8087]], "relaxed_in": "r²SCAN", "starting_structure": "a calculated one from the Open Quantum Materials Database"}, "ground_state": {"method": "r²SCAN", "program": "dft", "energy_above_hull_meV_per_atom": 0, "band_gap_eV": 4.95, "magnetic_order": "none"}, "notes_on_the_results": {"notes": ["With 2% less and more volume (steps of 0.02 in ln V), and the shape and atoms relaxed, the pressure changes by +0.37 and −0.32 GPa, which is a bulk modulus of 17.2 GPa. Each 1% of volume changes a by 0.44%, b by 0.30% and c by 0.16%, and the angles too.", "The r²SCAN gap changes by +20 meV when squeezed and by −18 meV when stretched, so dE/d ln V is −0.93 eV and dE/dP is 54.3 meV per GPa.", "The least direct gap changes by +30 meV when squeezed and by −28 meV when stretched, so its dE/d ln V is −1.45 eV and its dE/dP is 84.3 meV per GPa.", "A slope of under 1 eV in the volume is within the method's error, so even its sign is unsure."]}, "run_times": {"this_property": ["r²SCAN relaxation in a fixed cell, 11 runs (12 atoms, 200 k-points): from 14 s (1 step) to 46 s (6 steps) on 16 vCPUs (Intel Xeon), summing to 5.2 min.", "r²SCAN single point with band energies (12 atoms, 45 k-points, bands at 56 k-points): 20 s on 4 vCPUs (Intel Xeon).", "r²SCAN single point with band energies, 2 runs (12 atoms, 45 k-points): 7 s (bands at 56 k-points) and 9 s (bands at 84 k-points) on 16 vCPUs (Intel Xeon).", "Together these used 89 vCPU-minutes."]}}